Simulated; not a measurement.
{"material": "amorphous SiO₂/largely crystalline HfO₂ with an oxide layer of 50% Al and 50% Ge", "family": "dipole layers between amorphous silica and largely crystalline hafnia", "design": {"dopant": "Ge", "codopant": "Al", "share": 50}, "added_cations_1e14_per_cm2": {"Al": 3.63, "Ge": 3.63}, "method": "Learned potentials made this structure. NEP89 quenched the two films, and PET-MAD relaxed them, and then, with every mass set to 25 u, melted the middle of the stack at 5000 K, held it at 3200 K for 4.5 ps, cooled it to 1400 K in 9 ps and then to 100 K, and relaxed it. r²SCAN at 500 eV (PAW, Γ point, dipole correction) then relaxed it for up to 12 steps, towards 0.12 eV/Å. Atoms tagged 0 stayed where the potentials put them, and those tagged 2 moved as one body. The undoped stacks' and crystalline oxides' values were calculated beforehand in the DFT code, with the same PAW files. A threshold shift is the vacuum step of a blank, which is the same stack with a layer of HfO₂, less this stack's.", "check_against_measurements": "This method missed its check: for six elements, differences between mean shifts were 0.32 V off, where 0.25 was allowed and predicting no change gives 0.44. That supports a large change's direction, and not its size. The other quantities are unchecked. Measured with Al alone, in other stacks: +40 mV for each 10¹⁴/cm² (Suarez-Segovia et al., IEEE Electron Device Letters), and +0.12 V for 0.56 nm of its oxide (Zheng et al., IEEE Transactions on Electron Devices, 2022). No measured shift was compared for Ge.", "limits": "There is no silicon channel, gate metal or fixed charge, and the layer was put at the interface by hand. The potentials have no explicit long-range electrostatics. PET-MAD's energies favour large dipoles more than r²SCAN's do, so it probably exaggerates differences between layers. The slab's free faces can set its gap. The melt's height is fixed by an assumed volume for each oxide, which the added thickness mostly repeats.", "note": "This is one small glass. Its step scatters from glass to glass by 0.6 to 1.2 V, depending on the layer, so only the mean of many is a prediction. A state's shares are as the DFT code divides it among the atoms, and another division would give other shares.", "zero_of_the_shifts": "The blank only adds HfO₂ to HfO₂, which should shift nothing, yet its vacuum step lies 0.26 ± 0.05 V from that of the stack with no layer, for an unknown cause. So the zero of these shifts is unsure by about that much, and those from the blank were mostly more negative than the measured ones.", "threshold_shift_of_all_cells_V": {"mean": 0.237, "standard_error": 0.084, "cells": 124, "mean_from_the_stack_with_no_layer": 0.502}, "r2SCAN": {"vacuum_step_hafnia_less_silica_eV": -0.915, "slab_gap_eV": 3.312, "highest_filled_state_shares": {"O": 0.96, "Si": 0.0, "Hf": 0.04, "Al": 0.0, "Ge": 0.0}, "lowest_empty_state_shares": {"O": 0.53, "Si": 0.0, "Hf": 0.13, "Al": 0.03, "Ge": 0.3}, "threshold_shift_V": -0.946, "largest_force_left_eV_per_angstrom": 0.089, "dopants": {"Al": {"effective_coordination_number": 4.38, "oxygen_bond_angstrom": 1.815, "share_of_its_oxygens_on_Si": 0.21, "share_of_its_oxygens_on_Hf": 0.57}, "Ge": {"effective_coordination_number": 4.32, "oxygen_bond_angstrom": 1.799, "share_of_its_oxygens_on_Si": 0.12, "share_of_its_oxygens_on_Hf": 0.71}}, "Si_O_Si_bridges": 45, "oxygens_on_one_Si": 6, "O_O_bonds": 0}, "structure_from_the_learned_potentials": {"cell_angstrom": [10.5, 10.5, 29.0], "elements": "O O O O Si O Si O O O O O Si O O Si Si Si O Si Si O O O Si O Si O O Si O O O Si O O O O O Si Si O O Si O O O O O Si Si O O O O O O Si Si O Si O O O Si Si O O Si O O Si O Hf Hf O O O O O O O O O O O O Hf O O Hf Hf O O O Hf Hf O O Hf O Hf Hf O Hf Hf Hf Hf O O Hf O Hf O O O O O O O O O O Hf O O O O Hf Hf Hf Hf O O O O Hf O Hf O O Hf O O Al O O Ge O O Ge O O O Ge O Al O O O O O O Al Ge Al", "tags": "0100111100100001010001101111000100100000111011001000101111110001101011012121122222111221122212221112111211211122221211112111212221121222222121111111111111111111111111", "positions_angstrom": [[7.958, 3.794, 7.745], [5.879, 8.415, 10.19], [5.118, 6.359, 5.445], [9.864, 5.05, 6.194], [2.94, 9.621, 9.667], [1.091, 2.848, 10.062], [3.78, 4.862, 10.55], [6.18, 0.104, 12.578], [9.252, 0.925, 7.896], [0.346, 1.408, 5.763], [4.918, 4.18, 11.529], [6.62, 9.999, 7.759], [1.799, 3.466, 8.707], [5.679, 4.941, 7.534], [5.818, 0.955, 5.586], [0.28, 7.551, 12.143], [1.825, 1.175, 6.441], [5.867, 7.461, 13.742], [1.164, 7.209, 6.652], [4.845, 2.131, 6.136], [5.746, 4.946, 5.901], [6.588, 3.697, 9.776], [6.962, 2.457, 11.982], [1.703, 10.051, 6.446], [1.738, 1.696, 11.052], [4.837, 7.385, 12.495], [8.109, 6.453, 12.009], [7.398, 5.005, 12.012], [5.318, 7.782, 7.774], [0.31, 5.913, 7.226], [3.46, 8.271, 6.1], [2.994, 2.29, 11.884], [8.858, 8.914, 8.925], [5.643, 9.071, 8.708], [3.268, 8.608, 10.881], [2.117, 8.838, 8.525], [7.311, 4.863, 5.436], [4.976, 3.59, 5.384], [1.847, 2.175, 7.729], [2.095, 8.552, 6.926], [9.435, 7.502, 9.521], [10.346, 9.091, 12.475], [7.536, 0.518, 10.137], [9.296, 1.217, 6.267], [9.639, 6.412, 12.593], [3.282, 3.976, 9.271], [4.357, 10.012, 9.026], [9.771, 6.56, 8.251], [8.239, 6.911, 10.458], [6.4, 3.652, 8.218], [5.002, 7.804, 6.174], [8.697, 2.614, 5.69], [0.258, 7.53, 10.499], [8.28, 0.032, 5.717], [10.059, 0.151, 10.278], [8.709, 0.61, 12.503], [4.33, 6.309, 10.11], [8.845, 0.028, 9.218], [7.3, 0.886, 11.742], [1.544, 7.205, 13.039], [6.719, 10.214, 6.121], [3.318, 1.574, 5.863], [5.481, 2.404, 7.646], [0.766, 1.126, 12.228], [10.095, 0.072, 11.9], [8.514, 4.124, 6.248], [2.246, 0.464, 10.153], [6.064, 8.851, 5.497], [6.484, 3.845, 11.36], [7.334, 7.468, 13.016], [1.253, 4.799, 7.958], [4.603, 7.682, 10.942], [6.239, 2.447, 21.792], [3.572, 9.812, 16.1], [7.704, 2.444, 23.184], [7.866, 1.082, 19.728], [10.063, 4.3, 19.846], [0.986, 5.947, 21.795], [0.986, 9.452, 21.792], [0.989, 2.45, 21.802], [8.962, 9.46, 21.594], [3.75, 7.701, 23.551], [2.895, 6.173, 15.476], [10.466, 0.709, 19.966], [5.214, 6.019, 17.741], [6.556, 4.192, 23.614], [3.713, 9.461, 21.595], [2.366, 2.202, 17.156], [3.458, 0.487, 17.746], [3.748, 4.199, 23.561], [5.126, 7.695, 22.085], [7.709, 5.944, 23.183], [5.693, 6.19, 14.688], [1.311, 7.7, 23.604], [8.964, 2.448, 21.602], [5.12, 0.697, 22.084], [5.837, 3.878, 18.203], [4.599, 8.608, 17.494], [1.883, 9.233, 19.181], [10.37, 0.7, 22.086], [5.136, 0.457, 19.868], [3.836, 5.96, 19.461], [3.76, 9.516, 19.379], [6.562, 7.695, 23.61], [10.476, 4.434, 14.73], [4.422, 4.987, 15.591], [7.709, 9.449, 23.181], [0.619, 4.659, 18.104], [1.2, 2.719, 18.594], [4.467, 0.608, 15.038], [2.458, 5.947, 23.181], [6.236, 9.446, 21.795], [2.457, 2.448, 23.189], [8.996, 4.199, 23.558], [9.49, 5.884, 17.681], [1.305, 0.697, 23.613], [1.083, 3.733, 13.378], [7.334, 0.515, 15.4], [9.988, 7.572, 19.966], [7.667, 7.822, 16.543], [8.996, 0.696, 23.559], [6.262, 1.947, 17.711], [2.067, 5.773, 18.708], [8.551, 5.989, 19.558], [6.553, 0.697, 23.61], [1.057, 3.771, 16.275], [3.747, 0.7, 23.557], [1.308, 4.201, 23.616], [10.374, 7.7, 22.082], [9.393, 2.292, 19.426], [10.437, 9.322, 19.18], [10.372, 4.197, 22.09], [0.244, 8.237, 17.391], [8.963, 5.95, 21.598], [9.001, 7.701, 23.551], [3.716, 5.945, 21.598], [2.458, 9.452, 23.179], [3.714, 2.452, 21.603], [5.121, 4.194, 22.089], [8.819, 3.453, 14.734], [6.237, 5.943, 21.799], [7.716, 2.513, 16.049], [7.147, 7.296, 19.136], [6.865, 9.706, 17.829], [1.677, 7.15, 14.758], [1.481, 0.584, 16.149], [2.603, 5.026, 11.65], [0.393, 9.664, 16.213], [4.757, 4.276, 19.881], [9.531, 10.358, 17.452], [2.742, 3.734, 12.84], [9.009, 2.731, 17.504], [3.808, 3.76, 14.195], [3.832, 3.602, 17.203], [6.526, 0.618, 18.816], [9.474, 8.988, 15.35], [9.495, 7.277, 16.459], [7.453, 4.341, 19.213], [0.073, 6.406, 15.298], [1.893, 8.793, 15.403], [5.566, 8.796, 14.655], [6.373, 3.982, 16.215], [4.582, 7.752, 19.936], [5.942, 10.497, 14.285], [6.219, 7.707, 17.716], [8.105, 9.698, 16.431]]}, "structure_after_r2SCAN": {"cell_angstrom": [10.5, 10.5, 29.0], "elements": "O O O O Si O Si O O O O O Si O O Si Si Si O Si Si O O O Si O Si O O Si O O O Si O O O O O Si Si O O Si O O O O O Si Si O O O O O O Si Si O Si O O O Si Si O O Si O O Si O Hf Hf O O O O O O O O O O O O Hf O O Hf Hf O O O Hf Hf O O Hf O Hf Hf O Hf Hf Hf Hf O O Hf O Hf O O O O O O O O O O Hf O O O O Hf Hf Hf Hf O O O O Hf O Hf O O Hf O O Al O O Ge O O Ge O O O Ge O Al O O O O O O Al Ge Al", "tags": "0100111100100001010001101111000100100000111011001000101111110001101011012121122222111221122212221112111211211122221211112111212221121222222121111111111111111111111111", "positions_angstrom": [[7.958, 3.794, 7.745], [5.882, 8.42, 10.183], [5.118, 6.359, 5.445], [9.864, 5.05, 6.194], [2.934, 9.639, 9.664], [1.06, 2.843, 10.05], [3.743, 4.88, 10.555], [6.045, 0.178, 12.447], [9.252, 0.925, 7.896], [0.346, 1.408, 5.763], [4.863, 4.181, 11.534], [6.62, 9.999, 7.759], [1.799, 3.466, 8.707], [5.679, 4.941, 7.534], [5.818, 0.955, 5.586], [0.222, 7.529, 12.138], [1.825, 1.175, 6.441], [5.892, 7.574, 13.703], [1.164, 7.209, 6.652], [4.845, 2.131, 6.136], [5.746, 4.946, 5.901], [6.553, 3.705, 9.772], [6.958, 2.484, 11.969], [1.703, 10.051, 6.446], [1.688, 1.696, 11.066], [4.842, 7.463, 12.475], [8.068, 6.431, 11.975], [7.331, 5.013, 11.992], [5.318, 7.782, 7.774], [0.31, 5.913, 7.226], [3.46, 8.271, 6.1], [2.873, 2.359, 11.946], [8.858, 8.914, 8.925], [5.643, 9.071, 8.708], [3.249, 8.619, 10.871], [2.117, 8.838, 8.525], [7.311, 4.863, 5.436], [4.976, 3.59, 5.384], [1.847, 2.175, 7.729], [2.095, 8.552, 6.926], [9.426, 7.501, 9.51], [10.225, 9.048, 12.458], [7.52, 0.546, 10.095], [9.296, 1.217, 6.267], [9.606, 6.32, 12.583], [3.272, 3.975, 9.278], [4.357, 10.012, 9.026], [9.771, 6.56, 8.251], [8.235, 6.894, 10.437], [6.4, 3.652, 8.218], [5.002, 7.804, 6.174], [8.697, 2.614, 5.69], [0.238, 7.502, 10.503], [8.28, 0.032, 5.717], [10.039, 0.141, 10.276], [8.635, 0.592, 12.475], [4.318, 6.32, 10.115], [8.831, 0.032, 9.208], [7.244, 0.909, 11.695], [1.445, 7.192, 13.084], [6.719, 10.214, 6.121], [3.318, 1.574, 5.863], [5.481, 2.404, 7.646], [0.725, 1.074, 12.231], [10.029, 0.049, 11.897], [8.514, 4.124, 6.248], [2.256, 0.487, 10.165], [6.064, 8.851, 5.497], [6.425, 3.848, 11.35], [7.356, 7.466, 12.976], [1.253, 4.799, 7.958], [4.592, 7.704, 10.926], [5.796, 2.818, 21.693], [3.117, 10.141, 16.059], [7.261, 2.816, 23.086], [7.409, 1.372, 19.661], [9.722, 4.647, 19.758], [0.543, 6.319, 21.696], [0.543, 9.823, 21.693], [0.546, 2.822, 21.702], [8.519, 9.832, 21.495], [3.307, 8.072, 23.452], [2.733, 6.527, 15.529], [9.995, 1.124, 19.853], [4.884, 6.325, 17.651], [6.113, 4.564, 23.515], [3.27, 9.833, 21.496], [2.04, 2.589, 17.005], [3.147, 0.884, 17.622], [3.305, 4.57, 23.462], [4.683, 8.067, 21.986], [7.266, 6.315, 23.084], [5.591, 6.338, 14.657], [0.868, 8.071, 23.505], [8.521, 2.819, 21.503], [4.677, 1.069, 21.985], [5.521, 4.16, 18.165], [4.193, 8.919, 17.385], [1.462, 9.703, 19.051], [9.927, 1.072, 21.988], [4.714, 0.81, 19.762], [3.456, 6.299, 19.341], [3.342, 9.881, 19.282], [6.118, 8.066, 23.511], [10.184, 4.75, 14.488], [4.2, 5.276, 15.553], [7.266, 9.82, 23.082], [0.262, 4.948, 17.985], [1.01, 3.111, 18.491], [4.167, 0.593, 14.815], [2.015, 6.319, 23.082], [5.793, 9.818, 21.696], [2.014, 2.82, 23.09], [8.553, 4.57, 23.459], [9.118, 6.189, 17.613], [0.861, 1.068, 23.514], [0.844, 3.825, 13.296], [7.019, 0.82, 15.295], [9.564, 7.955, 19.86], [7.356, 8.085, 16.542], [8.552, 1.068, 23.46], [5.932, 2.24, 17.602], [1.7, 6.09, 18.574], [8.198, 6.327, 19.462], [6.11, 1.069, 23.511], [0.717, 4.103, 16.122], [3.303, 1.072, 23.458], [0.865, 4.572, 23.517], [9.93, 8.071, 21.983], [8.846, 2.69, 19.383], [10.009, 9.722, 19.082], [9.929, 4.568, 21.991], [-0.118, 8.562, 17.334], [8.52, 6.321, 21.499], [8.557, 8.072, 23.452], [3.273, 6.316, 21.499], [2.014, 9.823, 23.08], [3.27, 2.824, 21.504], [4.678, 4.565, 21.99], [8.563, 3.744, 14.65], [5.794, 6.314, 21.7], [7.439, 2.813, 15.97], [6.725, 7.571, 19.098], [6.471, 9.977, 17.725], [1.436, 7.376, 14.812], [1.134, 0.849, 16.094], [2.521, 5.083, 11.594], [0.006, 9.948, 16.127], [4.405, 4.644, 19.793], [9.119, 10.666, 17.319], [2.518, 3.831, 12.828], [8.718, 3.066, 17.416], [3.518, 3.983, 14.221], [3.571, 3.916, 17.121], [6.106, 0.894, 18.701], [9.112, 9.234, 15.253], [9.171, 7.555, 16.4], [7.164, 4.557, 19.198], [-0.186, 6.67, 15.288], [1.504, 9.064, 15.314], [5.747, 8.934, 14.548], [6.134, 4.289, 16.208], [4.146, 8.107, 19.83], [5.731, 10.629, 14.156], [5.852, 8.025, 17.646], [7.722, 9.946, 16.3]]}, "run_times": ["melt and quench of 2 cells with the learned potential PET-MAD, 64 runs (166 atoms): 2,075 to 5,449 s each on 4 vCPUs (AMD EPYC, Intel Xeon).", "r²SCAN relaxation, 128 runs (166 atoms): 101 to 726 s each on 16 vCPUs (AMD EPYC, Intel Xeon).", "HSE06 single point, 4 runs (166 atoms): 355 to 490 s each on 16 vCPUs (AMD EPYC)."]}